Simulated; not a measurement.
{"film": "amorphous InGaZnO₄ of low density (4.75 g/cm³)", "defect": "an oxygen vacancy", "method": "Plane-wave PAW DFT in VASP 6.6.1, with the potentials In_d, Ga_d_GW, Zn, O and H, at 450 eV, in a periodic amorphous cell of about 72 metal atoms, made self-consistent at the one k-point (¼, ¼, ¼). Each run begins with a rough one in PBEsol, which in a charged cell gives a BRMIX warning, as it starts from neutral atoms. Every run is a single point at a structure that r²SCAN relaxed in our DFT code, in a cell that a learned potential had quenched. A defect's structure is a minimum from a search about one site. It needn't be the lowest there, nor its charge the stable one. The cell has one defect for about 100 O, and a uniform background cancels any charge. Its O are matched to the perfect film's by the least movement, which also names any vacant site, and a distance from the defect is from the nearest of that site and its H. r²SCAN and LAK are meta-GGAs, and HSE06 is a screened hybrid. A shift is a core electron's binding energy, as XPS sees it, less its element's mean in the perfect cell. An initial-state shift has no hole, and is that of the depth of r²SCAN's 1s level, for the metals too. A shift with the hole comes from the cost in total energy of taking an electron from one atom's O 1s, In 3d, Ga 2p or Zn 2p shell and out of the cell, while the valence electrons relax, without spin, and the atoms and the other core electrons are held. That cost less the 1s level's depth is set against its mean over eight O, or two atoms of that metal, drawn at random from the perfect cell, and the difference is added to the initial-state shift. A defect's cell is aligned with the perfect one on the levels of the half of the atoms that lie furthest from the defect. The atoms described are any hydroxyl's O, the nearest metal to any H on metal and, where electrons are trapped, the nearby metal or pair of metals whose spheres gain most s electrons in r²SCAN. Beside an H, those must also match the metals that hold the electrons in our DFT code. If that leaves no O or no metal, the most changed one is added, which is that within 4 Å whose 1s level the defect moves most, up or down. In, Ga and Zn count as bonded to O within 2.65, 2.35 and 2.5 Å, and to H within 2.45, 2.2 and 2.25, and H to O within 1.3.", "film's_making": "The film is modelled by 8 cubic, periodic and stoichiometric cells of 168 atoms, with no surface and no hydrogen of their own. A learned potential cooled each from a melt, at 10 K/ps from 1,900 to 700 K, in a swollen box that it then released, which left it less dense, with wider voids. r²SCAN relaxed the cells to zero pressure, though a cube keeps a shear stress of about 1 GPa, and aged them: it put a vacancy (neutral, and +2) or a proton at each O, or a hydride beside each metal atom, relaxed, undid that and relaxed again, and kept any form that was over 0.04 eV lower with no O–O or metal–metal bond. A wider search can still find lower ones. A sputtered or ALD film isn't made so, and its structure may differ.", "known_errors": "An initial-state shift can have the wrong sign beside a defect: in our first 450 or so defects, r²SCAN's hole added 0.4 to 1.0 eV at a hydroxyl, and took 0.3 to 1.0 eV from a metal with trapped electrons, 0.2 ± 0.1 from a hydride's metal and 0.1 ± 0.2 from an O beside a vacancy. Beside a charged defect that was alone, with no free carriers, the shifts would be roughly 0.2 eV higher for each positive charge and lower for each negative one, which can be 100% of them, and that isn't added. The few drawn atoms leave the zero of the shifts with a hole unsure by about 0.04 eV, or 8% of a shift of 0.5 eV. In five defects' cells, a cutoff of 600 eV or four k-points moved r²SCAN's shifts by at most 0.01 eV, or 2% of their mean size. Between gases, such shifts were within about 5% of those of PySCF with all electrons, though each metal had only two or three gases. No larger cell was tried, and no second code has repeated a film.", "lab_check": "Against hydroxyls' measured O 1s shifts in eight crystalline hydroxides and oxyhydroxides, r²SCAN's were 14% (0.16 eV) off on average, mostly too small, which passes our bar of 25%. LAK's and HSE06's were 12% off. In amorphous InGaZnO₄, ZnGa₂O₄ and ZnAl₂O₄, seven separations of O 1s from a metal's line, less the same in that metal's own oxide, were 92% (0.23 eV) off in r²SCAN, which misses that bar, though the sources themselves scatter by 0.1 to 0.3 eV. The shifts of metal–metal bonds in GaSe and InSe had the right sign and were 33% too small, but are too few for a test. No shift at a vacancy or a hydride was checked.", "series": "XPS shifts: oxygen vacancies in amorphous InGaZnO₄ of low density (4.75 g/cm³)", "cell": {"name": "cell 5, site 116", "atoms_with_no_defect": "In24 Ga24 Zn24 O96", "side_Å": 13.77, "film's_density_g/cm³": 4.75}, "charge": "0", "metals_about_the_vacant_site_in_the_perfect_film": "In3", "atoms_within_4_Å_of_the_defect_or_described_below,_by_their_numbers_in_this_cell,_xyz_in_Å": "the vacant site: 0.00 0.00 0.00; In 16: -0.39 -0.63 1.48; In 4: -0.40 1.83 -0.18; In 15: 1.05 -0.69 -1.57; O 127: 0.50 1.27 -2.04; O 111: -2.36 -1.34 0.48; O 107: 2.89 0.43 -0.90; O 126: -0.12 2.50 1.80; O 104: -0.53 -2.23 -2.10; Zn 71: -3.10 0.40 -0.22; O 125: -0.05 -2.73 1.52; O 115: -2.39 2.20 -0.66; O 105: 2.00 -2.54 -0.87; O 152: -1.98 0.04 2.76; Zn 56: 0.32 -3.36 -0.46; Zn 60: -2.41 -2.04 -1.36; O 98: 0.47 -0.50 3.55; O 92: 0.88 3.52 -0.43; In 3: 2.24 2.41 -1.65; O 150: -3.16 -0.40 -2.01; O 153: 3.54 -0.84 1.51", "atoms": [{"line": "O 1s of atom 127", "is": "the most changed O within 4 Å", "neighbours_(and_how_many_O_each_metal_has)": "In at 2.09 Å (5 O), In at 2.12 Å (5 O), In at 2.15 Å (4 O)", "from_the_defect_Å": 2.46, "in_the_perfect_film": "In at 2.08 Å (5 O), In at 2.16 Å (6 O), In at 2.17 Å (5 O)", "moved_from_there_Å": 0.28, "initial-state_shift_in_r²SCAN_eV": -0.17, "of_which_the_change_from_the_perfect_film_eV": 0.42, "shift_with_the_hole_eV": {"r²SCAN": -0.78, "LAK": -0.83, "HSE06": -0.78}}, {"line": "In 3d of atom 16", "is": "a metal with a share of the trapped electrons", "neighbours": "O at 2.13, 2.15, 2.25 and 2.33 Å; nearest metal In at 2.96 Å", "from_the_defect_Å": 1.65, "in_the_perfect_film": "O at 2.00, 2.08, 2.10, 2.15 and 2.25 Å; nearest metal Ga at 2.95 Å", "moved_from_there_Å": 0.38, "s_electrons_gained_in_r²SCAN": 0.11, "initial-state_shift_in_r²SCAN_eV": 0.06, "of_which_the_change_from_the_perfect_film_eV": 0.46, "shift_with_the_hole_eV": {"r²SCAN": -0.58, "LAK": -0.56, "HSE06": -0.64}}, {"line": "In 3d of atom 4", "is": "a metal with a share of the trapped electrons", "neighbours": "O at 2.08, 2.11, 2.14 and 2.15 Å; nearest metal In at 2.96 Å", "from_the_defect_Å": 1.88, "in_the_perfect_film": "O at 2.07, 2.09, 2.11, 2.14 and 2.17 Å; nearest metal Ga at 2.96 Å", "moved_from_there_Å": 0.3, "s_electrons_gained_in_r²SCAN": 0.05, "initial-state_shift_in_r²SCAN_eV": -0.01, "of_which_the_change_from_the_perfect_film_eV": 0.55, "shift_with_the_hole_eV": {"r²SCAN": -0.45, "LAK": -0.5, "HSE06": -0.49}}], "other_atoms_within_4_Å": {"columns": "the atom (and its neighbours), its distance from the defect in Å, its initial-state shift in r²SCAN, and the change in that from the perfect film, in eV", "rows": ["In 15 (5 O, was 6 O) 2.01 0.46 0.57", "O 111 (In2Zn2) 2.76 -0.34 -0.03", "O 107 (In2Ga2) 3.05 -0.20 0.17", "O 126 (In2Ga) 3.09 -0.53 0.12", "O 104 (InGaZn2) 3.11 0.62 0.17", "Zn 71 (4 O) 3.13 0.18 0.03", "O 125 (In2GaZn) 3.13 0.17 -0.06", "O 115 (InZn3) 3.31 0.40 0.00", "O 105 (InZn3) 3.35 0.44 0.23", "O 152 (In2Ga) 3.40 -0.67 -0.18", "Zn 56 (4 O) 3.40 0.47 0.08", "Zn 60 (4 O) 3.44 -0.12 -0.02", "O 98 (InGa2) 3.62 -0.32 -0.27", "O 92 (In2Ga) 3.66 -0.40 0.05", "In 3 (5 O) 3.68 0.08 0.16", "O 150 (GaZn2) 3.77 -0.35 0.04", "O 153 (Ga2Zn) 3.94 -0.08 0.03"]}, "initial-state_shifts_in_r²SCAN_of_the_cell's_95_O": {"mean_change_from_the_perfect_film_of_the_13_within_4_Å_eV": 0.05, "greatest_eV": {"here": 0.93, "at_the_same_sites_in_the_perfect_film": 0.91}, "number_over_+0.8_eV": {"here": 2, "at_the_same_sites_in_the_perfect_film": 2}}, "mean_seconds_for_one_hole_on_16_vCPUs,_with_the_last_two_starting_from_r²SCAN's_orbitals": {"the start in PBEsol": 290, "r²SCAN": 472, "LAK": 580, "HSE06": 2799}, "run_times": ["r²SCAN ground state, with core levels and field gradients, in VASP, 2 runs (167 to 168 atoms): 714 to 758 s each on 16 vCPUs (Intel Xeon).", "single points with a core hole in r²SCAN, then LAK, then HSE06, in VASP, 3 runs (167 atoms): 3,936 to 4,474 s each on 16 vCPUs (AMD EPYC, Intel Xeon).", "LAK ground state, with core levels and field gradients, in VASP (167 atoms): 895 s on 16 vCPUs (AMD EPYC).", "HSE06 ground state, with core levels and field gradients, in VASP (167 atoms): 3,674 s on 16 vCPUs (AMD EPYC)."]}